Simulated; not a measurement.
{"formula": "MnHf(SO4)3", "space_group": "R3c", "property": "magnetic ground state among collinear orders", "method": {"name": "r²SCAN+U (U = 1.7 eV on Mn)", "program": "dft", "known_error": "On oxides and halides with a U in our tests, it told rightly whether a magnet has a net moment or is an antiferromagnet in 158 of 184, missed measured ordered moments by 0.3 μB on average, and gave an order to 10 of 11 that really have none. Its competing phases and elements may have used one too. Put on one zero, their energies agreed within 0.13 meV per atom in nine of ten, but about one magnetic run in fifty ended in another state."}, "notes": ["The moments are spins alone, and a site's is that within a sphere whose radius is about 0.4 of its atom's shortest bond.", "The values with spin–orbit coupling rest on a further run, with no atom moved and the spins started along c. All the others leave it out.", "In our tests on oxides of divalent Mn or Ni, the gap in r²SCAN with a U was mostly too narrow, by up to 1.8 eV."], "caution": "Some of these results are doubtful; see the notes after them.", "structure": {"cell": {"a": 8.633, "c": 23.951}, "sites": [["Mn", "6a", 0, 0, 0.0066], ["Hf", "6a", 0, 0, 0.2068], ["S", "18b", 0.0474, 0.3787, 0.273], ["O", "18b", 0.0636, 0.2228, 0.5611], ["O", "18b", 0.0566, 0.2162, 0.2558], ["O", "18b", 0.1251, 0.4669, 0.6227], ["O", "18b", 0.171, 0.4521, 0.3223]], "relaxed_in": "r²SCAN+U (U = 1.7 eV on Mn)", "starting_structure": "a guess, made by putting other elements into another crystal's structure, and relaxing or resizing it with learned potentials"}, "values": {"magnetic_order": "antiferromagnetic", "kind_of_order_is_decided_in_this_method": true, "net_moment_μB_per_formula_unit": 0.0, "site_moments_μB": {"Mn": [4.28, -4.28]}, "with_spin_orbit": {"sizes_of_spin_moments_μB": {"Mn": 4.28}}, "without_it_on_the_same_k_points": {"sizes_of_spin_moments_μB": {"Mn": 4.28}}, "list_of_orders": [{"order": "the ground state's order (spins opposed in all of the Mn–Mn pairs at 6.39 Å)", "energy_meV_per_magnetic_atom": -3.0}, {"order": "spins opposed in 2/3 of the Mn–Mn pairs at 6.39 Å", "energy_meV_per_magnetic_atom": -2.0}, {"order": "spins opposed in half of the Mn–Mn pairs at 6.39 Å", "energy_meV_per_magnetic_atom": -1.5}, {"order": "spins opposed in 1/3 of the Mn–Mn pairs at 6.39 Å", "energy_meV_per_magnetic_atom": -1.0}, {"order": "parallel spins", "energy_meV_per_magnetic_atom": 0}]}, "ground_state": {"method": "r²SCAN+U", "program": "dft", "energy_above_hull_meV_per_atom": 0}, "notes_on_the_results": {"notes": ["By their coarse meshes of k-points, the list's energies can be several meV off.", "Spins are opposed in all of the Mn–Mn pairs at 6.39 Å and in none at 8.63 Å. The spins form alternating (001) layers, 4.0 Å apart. With its spins parallel, the net moment is 5.00 μB per formula unit, which counts the spin outside the spheres too.", "This is the lowest state found from five collinear starts. The list's distances and energies, per Mn, are from rougher runs with fewer k-points, on the structure relaxed from parallel spins. With the full k-points, and relaxed only where that promised a gain, this state lies 3.0 meV per Mn below parallel spins. Relaxing this order promised next to no gain, so its structure is the one to which the parallel start relaxed."]}}